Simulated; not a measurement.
{"formula": "KCuFeS2", "space_group": "I-4m2", "property": "effective masses", "method": {"name": "r²SCAN without spin–orbit coupling or phonons, as the bare bands' conductivity masses, averaged over each edge's carriers at 300 K", "program": "The DFT code and BoltzTraP2 26.3.1", "known_error": "We have no test on magnets or on bands as narrow as its holes', whose masses depend strongly on the functional, and whose real carriers often hop as small polarons."}, "notes": ["A carrier's mass is the harmonic mean over directions.", "The distance to the next band is the least at one k-point, among the states within 0.1 eV of the edge.", "The masses are averaged over magnetic domains.", "The moments are held in their order, which a real crystal may have lost at 300 K. Another order, even of nearly the same energy, can halve or double a heavy mass.", "The remaining notes are on the crystal's structure and ground state.", "r²SCAN's large moments can open a gap in a chalcogenide or pnictide of Fe, Co or Ni that is really a metal, as FeSe is, though a real gap may also be over twice as wide.", "r²SCAN can choose the wrong magnetic order, or give one to a crystal that really has none."], "caution": "Some of these results are doubtful; see the notes after them.", "structure": {"cell": {"a": 3.897, "c": 13.057}, "sites": [["K", "2a", 0, 0, 0], ["Cu", "2c", 0, 0.5, 0.25], ["Fe", "2d", 0, 0.5, 0.75], ["S", "4e", 0, 0, 0.3514]], "relaxed_in": "r²SCAN", "starting_structure": "a calculated one from the Alexandria database"}, "values": {"electron_mass_mₑ": 1.1, "electron_masses_by_direction_mₑ": {"in the ab plane": 1.1, "along c": 1.0}, "electron_density_of_states_mass_mₑ": 0.99, "effective_density_of_conduction_states_at_300_K_per_cm3": 2.5e+19, "distance_to_the_next_conduction_band_of_its_spin_eV": 0.27, "hole_mass_mₑ": 5.0, "hole_masses_by_direction_mₑ": {"in the ab plane": 4.1, "along c": 9.1}, "hole_density_of_states_mass_mₑ": 5.6, "effective_density_of_valence_states_at_300_K_per_cm3": 3.3e+20, "distance_to_the_next_valence_band_of_its_spin_eV": 0.96}, "ground_state": {"method": "r²SCAN", "program": "dft", "energy_above_hull_meV_per_atom": 50, "magnetic_order": "antiferromagnetic"}, "notes_on_the_results": {"notes": ["The gap of these bands, 0.30 eV, is well under HSE06's, 2.19, but HSE06 can overstate the gaps of such compounds, so either may be the nearer.", "The real crystal may be a metal, without these band edges.", "The magnetic cell is twice as large as the crystal's primitive cell. That folds the bands, so the next band can be the same one, brought from another wavevector.", "The remaining notes are on the crystal's structure and ground state.", "In its magnetic order, a distortion strains the crystal by up to 0.3%, which is averaged out in the structure that is given."]}, "run_times": {"this_property": ["r²SCAN single point with band energies, 5 runs (10 atoms, 288 k-points, spin-polarised): from 25 s (bands at 274 k-points) to 69 s (bands at 320 k-points) on 16 vCPUs, summing to 4.5 min.", "BoltzTraP2, band interpolation and Boltzmann transport (10 atoms, 6 bands, 421 irreducible k-points): 5 s on 4 vCPUs (AMD EPYC).", "Together these used 72 vCPU-minutes."]}}